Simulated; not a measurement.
{"formula": "TaW", "space_group": "P2_1/m", "property": "phonon-limited electrical resistivity", "method": {"name": "Harmonic phonons and their coupling to the electrons by linear response in PBEsol, with spin–orbit coupling, and then the Boltzmann equation, whose result our own script scales to the converged plasma energy", "program": "dft", "known_error": "In our tests on 16 heavy metals it gave 0.6 to 1.3 times the measured resistivities, and typically 0.85 times."}, "notes": ["Its metals are perfectly ordered here, and a real alloy of them may not be. The resistivity is the ordered model's. Scattering by disorder is left out, and can far outweigh the phonons', so the disordered alloy's may be many times higher.", "The mesh of phonons stands for a supercell 11 Å wide. The electrons' smearing of 0.4 eV, with which the phonons were calculated, can hide a weak charge-density wave. For the sums over the Fermi surface, the phonons and their coupling were interpolated onto a much denser mesh.", "The resistivity that is given without an axis is the inverse of the conductivity's mean over directions, the mean free path is a mean too, and the plasma energy a root mean square.", "The wire is a square one along the best of three directions at right angles, whose walls scatter every electron diffusely. Wires in other directions may differ: in our two tests on cubic metals, they gave up to 7% more in NiAl, and about twice as much in ReO₃.", "The mean free path isn't scaled to the converged plasma energy, and its convergence with the mesh for the Fermi surface wasn't checked. With an eighth of the points on the mesh for the Fermi surface, the resistivity comes out within 1%, and the wire's differs by under 1%. The full mesh's density of states is within 3% of the converged one. The phonons' own mesh wasn't refined. At q = (0, 0, 0.5), q = (0, 0.5, 0.5), q = (0.5, 0, 0) and q = (0.5, 0.5, 0) in the reciprocal axes of the cell that is given, where a distortion would double the primitive cell, the phonons are merely interpolated, so an instability there could be missed.", "In our tests on 19 superconductors, which were without spin–orbit coupling, λ in PBEsol missed the value inferred from experiment by a factor of 1.4 on average.", "It's in PBEsol since we don't run r²SCAN's linear response with spin–orbit coupling."], "caution": "Some of these results are doubtful; see the notes after them.", "values": {"resistivity_300K_microohm_cm": 7.6, "principal_resistivity_300K_microohm_cm": [6.6, 8.0, 8.4], "directions_of_principal_resistivity": ["at 19° to c", "at 30° to a", "along b"], "resistivity_rise_300K_percent_per_K": 0.36, "resistivity_77K_microohm_cm": 1.1, "resistivity_of_8nm_wire_along_best_of_three_axes_300K_microohm_cm": 15, "current_weighted_mean_free_path_300K_nm": 10, "drude_lifetime_300K_fs": 12, "electronic_thermal_conductivity_by_wiedemann_franz_300K_W_per_m_K": 97, "plasma_energy_eV": 7.3, "principal_plasma_energy_eV": [6.9, 7.1, 7.7], "directions_of_principal_plasma_energy": ["along b", "at 30° to a", "at 20° to c"], "root_mean_square_fermi_speed_1e6_m_per_s": 0.66, "states_of_both_spins_at_fermi_level_per_eV_per_atom": 0.76, "electron_phonon_coupling_lambda": 0.37, "transport_electron_phonon_coupling": 0.36, "phonon_energy_below_which_half_of_the_transport_coupling_lies_meV": 18, "phonon_energy_below_which_half_of_the_resistivity_at_77K_lies_meV": 18}, "structure": {"cell": {"a": 2.82, "b": 4.554, "c": 5.325, "beta": 100.76}, "sites": [["Ta", "2e", 0.1326, 0.25, 0.373], ["W", "2e", 0.6193, 0.25, 0.8777]], "relaxed_in": "r²SCAN", "starting_structure": "a calculated one from the Alexandria database"}, "ground_state": {"method": "r²SCAN", "program": "dft", "energy_above_hull_meV_per_atom": 40, "magnetic_order": "none"}, "notes_on_the_results": {"notes": ["The values aren't for the structure given, but for the one to which it relaxes again in PBEsol without spin–orbit coupling, where its volume is 1.7% smaller.", "In μΩ cm, the resistivity is 1207 times the transport coupling, λ_tr, over the square of the plasma energy in eV, times 0.96 for how fully 300 K excites the phonons, and times 0.96 for the rest: the current favours the states that scatter least, and the bands change within kT of the Fermi level. The rise with temperature and the value at 77 K are by Ziman's formula, which at 77 K lay 10 to 80% above the full Boltzmann equation in our tests.", "The remaining notes are on the crystal's structure and ground state.", "The crystal lies 40 meV per atom above another structure of this formula, one from OQMD in space group Imma."]}, "run_times": {"this_property": ["PBEsol single point (4 atoms, 128 k-points): 6 s on 4 vCPUs (Intel Xeon).", "PBEsol relaxation (4 atoms, 520 k-points, 7 steps): 18 s on 4 vCPUs (Intel Xeon).", "PBEsol relaxation (4 atoms, 3,432 k-points, 7 steps): 23 s on 16 vCPUs (Intel Xeon).", "PBEsol+SOC DFPT electron–phonon coupling with its ground state, Boltzmann resistivity and Eliashberg equations (4 atoms, 432 k-points, 16-point q-mesh, 8,192-point fine k- and q-mesh): 74 min on 60 vCPUs (Intel Xeon).", "Together these used 74 vCPU-hours."]}}